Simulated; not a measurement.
{"formula": "Ni6Pt5Cu", "space_group": "Immm", "property": "Bader charges", "method": {"name": "r²SCAN, with Bader's analysis of the density", "program": "our DFT code", "known_error": "In our tests on over 100 crystals, our DFT code's and VASP's mean charges of an element differed by 0.01 e in the median, and by about 0.3 e at most, in perchlorates, where our DFT code's match a calculation with all the electrons."}, "notes": ["Sites are numbered by element in the order of the structure's list, and are given only where an element's atoms differ by 0.05 e or more.", "A Bader charge is not an oxidation state: in a salt it's usually smaller, and in an alloy it also counts how the atoms share the space.", "Our own script averages the atoms' charges, and gives any maximum of the density on a bond between two like atoms of a non-metal or metalloid to those atoms.", "Electrons between the atoms, as in an electride, count as an atom's unless the density has a maximum there.", "The values leave out spin–orbit coupling.", "The remaining notes are on the crystal's structure and ground state.", "r²SCAN can give a metal moments that are too large, or that the real one lacks, and can choose the wrong order."], "structure": {"cell": {"a": 3.768, "b": 7.224, "c": 11.288}, "sites": [["Ni", "4g", 0, 0.2503, 0], ["Ni", "8l", 0, 0.2488, 0.3349], ["Pt", "2b", 0, 0.5, 0.5], ["Pt", "4i", 0, 0, 0.169], ["Pt", "4j", 0.5, 0, 0.3401], ["Cu", "2c", 0.5, 0.5, 0]], "relaxed_in": "r²SCAN", "starting_structure": "a calculated one from the Alexandria database"}, "values": {"mean_charges_e": {"Ni": 0.36, "Pt": -0.48, "Cu": 0.22}, "charges_of_unlike_sites_e": {"Pt1": -0.41, "Pt2": -0.43, "Pt3": -0.56}, "mean_basin_volumes_Å3": {"Ni": 10.1, "Pt": 16.4, "Cu": 10.6}}, "ground_state": {"method": "r²SCAN", "program": "our DFT code", "energy_above_hull_meV_per_atom": 27, "magnetic_order": "ferromagnetic"}, "run_times": {"this_property": ["Our DFT code, r²SCAN single point with Bader charges (12 atoms, 675 k-points, spin-polarised): 65 s on 16 vCPUs (AMD EPYC)."]}}